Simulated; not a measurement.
{"material": "amorphous SiO₂/largely crystalline HfO₂ with an oxide layer of 50% Al and 50% Bi", "family": "dipole layers between amorphous silica and largely crystalline hafnia", "design": {"dopant": "Bi", "codopant": "Al", "share": 50}, "added_cations_1e14_per_cm2": {"Al": 3.63, "Bi": 3.63}, "method": "Learned potentials made this structure. NEP89 quenched the two films, and PET-MAD relaxed them, and then, with every mass set to 25 u, melted the middle of the stack at 5000 K, held it at 3200 K for 4.5 ps, cooled it to 1400 K in 9 ps and then to 100 K, and relaxed it. r²SCAN at 500 eV (PAW, Γ point, dipole correction) then relaxed it for up to 12 steps, towards 0.12 eV/Å. Atoms tagged 0 stayed where the potentials put them, and those tagged 2 moved as one body. The undoped stacks' and crystalline oxides' values were calculated beforehand in the DFT code, with the same PAW files. A threshold shift is the vacuum step of a blank, which is the same stack with a layer of HfO₂, less this stack's.", "check_against_measurements": "This method missed its check: for six elements, differences between mean shifts were 0.32 V off, where 0.25 was allowed and predicting no change gives 0.44. That supports a large change's direction, and not its size. The other quantities are unchecked. Measured with Al alone, in other stacks: +40 mV for each 10¹⁴/cm² (Suarez-Segovia et al., IEEE Electron Device Letters), and +0.12 V for 0.56 nm of its oxide (Zheng et al., IEEE Transactions on Electron Devices, 2022). No measured shift was compared for Bi.", "limits": "There is no silicon channel, gate metal or fixed charge, and the layer was put at the interface by hand. The potentials have no explicit long-range electrostatics. PET-MAD's energies favour large dipoles more than r²SCAN's do, so it probably exaggerates differences between layers. The slab's free faces can set its gap. The melt's height is fixed by an assumed volume for each oxide, which the added thickness mostly repeats.", "note": "This is one small glass. Its step scatters from glass to glass by 0.6 to 1.2 V, depending on the layer, so only the mean of many is a prediction. A state's shares are as the DFT code divides it among the atoms, and another division would give other shares.", "zero_of_the_shifts": "The blank only adds HfO₂ to HfO₂, which should shift nothing, yet its vacuum step lies 0.26 ± 0.05 V from that of the stack with no layer, for an unknown cause. So the zero of these shifts is unsure by about that much, and those from the blank were mostly more negative than the measured ones.", "threshold_shift_of_all_cells_V": {"mean": -0.333, "standard_error": 0.073, "cells": 126, "mean_from_the_stack_with_no_layer": -0.07}, "r2SCAN": {"vacuum_step_hafnia_less_silica_eV": -1.897, "slab_gap_eV": 3.888, "highest_filled_state_shares": {"Si": 0.02, "O": 0.96, "Hf": 0.01, "Al": 0.0, "Bi": 0.01}, "lowest_empty_state_shares": {"Si": 0.0, "O": 0.39, "Hf": 0.6, "Al": 0.0, "Bi": 0.01}, "threshold_shift_V": 0.065, "largest_force_left_eV_per_angstrom": 0.089, "dopants": {"Al": {"effective_coordination_number": 4.61, "oxygen_bond_angstrom": 1.818, "share_of_its_oxygens_on_Si": 0.47, "share_of_its_oxygens_on_Hf": 0.58}, "Bi": {"effective_coordination_number": 4.29, "oxygen_bond_angstrom": 2.272, "share_of_its_oxygens_on_Si": 0.67, "share_of_its_oxygens_on_Hf": 0.47}}, "Si_O_Si_bridges": 38, "oxygens_on_one_Si": 20, "O_O_bonds": 0}, "structure_from_the_learned_potentials": {"cell_angstrom": [10.5, 10.5, 29.0], "elements": "Si O O O O Si O Si O O O O O O O O Si O O O O Si Si O Si Si Si Si O O O O O O O O O Si O O O Si Si O O O Si O Si Si Si Si O O Si O O O O O O O Si Si O O Si Si O Si O O Hf O O O Hf O O Hf O Hf Hf Hf O O O Hf Hf Hf O O O O O O O O O O O Hf O Hf Hf O O O Hf Hf O Hf O Hf O O O O O Hf Hf O O O O O Hf O O O O Hf Hf O Hf O O O O O O O Hf Hf Al O O O O Bi O O Al Al O O O Al Bi O Bi O O Bi", "tags": "11111001100110100000000001110111011111111100100110011011011010110000000121211111112121121212121212212222112111111121222221222111221221112222122211111111111111111111", "positions_angstrom": [[2.595, 9.783, 10.947], [7.136, 4.697, 11.97], [7.236, 10.197, 12.418], [2.532, 8.164, 10.728], [4.005, 10.387, 10.363], [8.188, 0.898, 6.78], [1.486, 5.811, 5.131], [7.459, 9.698, 15.508], [0.592, 6.942, 12.011], [5.612, 6.841, 7.128], [10.018, 4.666, 8.39], [8.413, 3.493, 9.903], [0.444, 4.297, 14.076], [2.063, 1.444, 7.751], [8.738, 9.152, 10.279], [3.98, 1.221, 5.802], [5.26, 0.381, 6.373], [0.76, 6.857, 7.446], [5.217, 0.581, 7.974], [10.128, 4.132, 5.884], [8.543, 2.496, 7.107], [6.962, 6.324, 7.926], [1.515, 7.2, 6.04], [6.756, 0.891, 5.968], [4.861, 9.972, 9.082], [1.922, 6.699, 11.082], [9.551, 2.425, 10.505], [5.928, 3.509, 12.268], [9.312, 0.175, 5.806], [4.678, 4.167, 13.009], [7.361, 7.734, 12.093], [3.036, 5.93, 11.962], [3.102, 7.544, 6.254], [9.683, 9.143, 12.587], [6.78, 8.532, 14.617], [2.593, 10.16, 12.482], [6.25, 9.406, 9.687], [0.246, 2.972, 13.164], [1.472, 10.436, 10.006], [10.367, 1.746, 9.24], [6.672, 5.492, 9.313], [7.574, 4.397, 17.161], [1.259, 4.335, 5.844], [4.125, 8.691, 8.389], [1.533, 5.85, 9.741], [7.865, 5.227, 7.061], [2.407, 1.551, 6.121], [1.316, 8.61, 14.06], [0.117, 7.96, 13.177], [0.943, 5.465, 8.267], [9.067, 4.085, 7.139], [7.72, 9.166, 9.052], [5.801, 3.295, 10.63], [0.387, 9.993, 7.67], [8.258, 9.059, 11.816], [6.465, 2.274, 13.099], [1.448, 0.438, 5.425], [8.723, 1.374, 11.356], [5.096, 6.712, 13.528], [7.754, 7.709, 8.359], [0.06, 3.222, 11.547], [8.077, 10.421, 8.125], [7.082, 4.294, 10.32], [3.911, 5.586, 13.305], [0.643, 8.482, 5.488], [5.111, 9.277, 6.049], [0.287, 9.986, 6.047], [4.492, 8.036, 6.932], [2.027, 2.975, 5.387], [0.948, 0.635, 8.671], [1.867, 4.512, 7.347], [0.146, 0.062, 15.252], [8.433, 9.684, 22.331], [2.157, 9.521, 16.289], [4.552, 9.678, 23.817], [5.986, 2.832, 19.678], [10.299, 0.964, 19.677], [7.228, 2.8, 17.297], [3.833, 0.932, 18.012], [2.155, 5.998, 18.026], [5.866, 6.21, 20.26], [4.528, 7.763, 19.788], [0.598, 0.923, 23.428], [2.236, 9.682, 18.276], [7.318, 0.936, 22.047], [8.635, 6.103, 20.266], [1.236, 6.58, 16.261], [5.849, 0.93, 23.441], [0.326, 8.5, 15.939], [3.19, 6.169, 22.336], [3.702, 9.702, 20.071], [1.743, 9.671, 23.855], [3.561, 4.443, 18.162], [4.552, 6.172, 23.818], [3.343, 6.093, 20.18], [1.744, 6.168, 23.855], [0.876, 9.715, 19.99], [6.997, 6.184, 23.869], [1.747, 2.669, 23.854], [0.657, 6.059, 19.359], [4.602, 4.428, 21.853], [0.6, 7.921, 23.432], [4.598, 0.926, 21.856], [0.599, 4.421, 23.431], [2.308, 2.641, 17.876], [6.452, 10.17, 16.698], [4.555, 2.68, 23.81], [6.573, 5.244, 18.167], [2.097, 0.204, 14.396], [10.102, 7.962, 19.713], [9.286, 2.346, 13.707], [4.748, 1.113, 19.797], [7.543, 4.926, 15.662], [9.885, 4.42, 19.663], [9.845, 0.935, 21.844], [6.22, 8.202, 18.834], [9.849, 7.929, 21.848], [4.602, 7.92, 21.858], [9.802, 9.684, 23.802], [5.849, 4.431, 23.443], [8.435, 6.184, 22.336], [1.444, 4.184, 16.893], [7.32, 7.932, 22.051], [6.998, 2.682, 23.863], [6.995, 9.682, 23.86], [8.792, 9.629, 20.148], [4.873, 4.505, 19.729], [6.56, 0.492, 19.249], [2.071, 0.921, 22.04], [9.803, 6.179, 23.809], [1.157, 0.927, 18.1], [8.433, 2.685, 22.332], [3.188, 9.672, 22.338], [4.258, 10.438, 14.554], [7.696, 9.544, 18.303], [9.729, 7.297, 14.391], [9.847, 4.432, 21.847], [2.076, 7.919, 22.046], [7.32, 4.438, 22.052], [2.072, 4.42, 22.041], [3.444, 2.68, 20.129], [9.806, 2.68, 23.804], [5.851, 7.928, 23.445], [3.188, 2.672, 22.333], [7.241, 6.621, 19.156], [0.564, 8.445, 17.964], [7.888, 0.588, 14.75], [1.352, 1.859, 13.524], [3.004, 5.359, 14.59], [9.506, 1.704, 15.806], [2.734, 1.88, 15.942], [8.687, 2.645, 20.143], [7.936, 1.307, 12.94], [7.468, 2.041, 18.908], [8.722, 9.152, 16.384], [8.574, 7.666, 18.442], [0.728, 2.932, 19.408], [1.445, 5.047, 15.286], [5.365, 8.942, 13.002], [9.039, 4.514, 17.904], [4.854, 1.391, 15.922], [3.224, 7.756, 18.212], [8.873, 0.887, 18.221], [7.529, 6.322, 13.91]]}, "structure_after_r2SCAN": {"cell_angstrom": [10.5, 10.5, 29.0], "elements": "Si O O O O Si O Si O O O O O O O O Si O O O O Si Si O Si Si Si Si O O O O O O O O O Si O O O Si Si O O O Si O Si Si Si Si O O Si O O O O O O O Si Si O O Si Si O Si O O Hf O O O Hf O O Hf O Hf Hf Hf O O O Hf Hf Hf O O O O O O O O O O O Hf O Hf Hf O O O Hf Hf O Hf O Hf O O O O O Hf Hf O O O O O Hf O O O O Hf Hf O Hf O O O O O O O Hf Hf Al O O O O Bi O O Al Al O O O Al Bi O Bi O O Bi", "tags": "11111001100110100000000001110111011111111100100110011011011010110000000121211111112121121212121212212222112111111121222221222111221221112222122211111111111111111111", "positions_angstrom": [[2.584, 9.744, 10.926], [7.052, 4.513, 11.935], [7.188, 9.976, 12.373], [2.525, 8.123, 10.722], [4.0, 10.356, 10.372], [8.188, 0.898, 6.78], [1.486, 5.811, 5.131], [7.457, 9.402, 15.405], [0.557, 6.793, 11.899], [5.612, 6.841, 7.128], [10.018, 4.666, 8.39], [8.412, 3.453, 9.876], [0.342, 4.103, 14.047], [2.063, 1.444, 7.751], [8.744, 9.073, 10.271], [3.98, 1.221, 5.802], [5.26, 0.381, 6.373], [0.76, 6.857, 7.446], [5.217, 0.581, 7.974], [10.128, 4.132, 5.884], [8.543, 2.496, 7.107], [6.962, 6.324, 7.926], [1.515, 7.2, 6.04], [6.756, 0.891, 5.968], [4.861, 9.972, 9.082], [1.942, 6.644, 11.047], [9.481, 2.324, 10.476], [5.852, 3.292, 12.142], [9.312, 0.175, 5.806], [4.556, 3.926, 12.818], [7.354, 7.506, 11.996], [3.054, 5.891, 11.938], [3.102, 7.544, 6.254], [9.627, 8.938, 12.598], [6.775, 8.252, 14.503], [2.533, 10.108, 12.458], [6.252, 9.402, 9.679], [0.134, 2.767, 13.163], [1.473, 10.419, 9.992], [10.334, 1.706, 9.217], [6.664, 5.454, 9.303], [7.557, 4.028, 17.035], [1.259, 4.335, 5.844], [4.125, 8.691, 8.389], [1.6, 5.798, 9.707], [7.865, 5.227, 7.061], [2.407, 1.551, 6.121], [1.323, 8.362, 13.97], [0.092, 7.745, 13.112], [0.943, 5.465, 8.267], [9.067, 4.085, 7.139], [7.723, 9.164, 9.047], [5.798, 3.148, 10.495], [0.387, 9.993, 7.67], [8.231, 8.854, 11.781], [6.366, 2.06, 12.995], [1.448, 0.438, 5.425], [8.599, 1.266, 11.266], [5.132, 6.409, 13.515], [7.754, 7.709, 8.359], [0.004, 3.037, 11.555], [8.077, 10.421, 8.125], [7.046, 4.204, 10.26], [3.89, 5.358, 13.235], [0.643, 8.482, 5.488], [5.111, 9.277, 6.049], [0.287, 9.986, 6.047], [4.492, 8.036, 6.932], [2.027, 2.975, 5.387], [0.948, 0.635, 8.671], [1.867, 4.512, 7.347], [0.124, -0.253, 15.242], [8.444, 9.288, 22.205], [2.165, 9.182, 16.204], [4.563, 9.282, 23.692], [5.997, 2.441, 19.554], [10.302, 0.579, 19.563], [7.232, 2.424, 17.168], [3.848, 0.55, 17.902], [2.183, 5.615, 17.949], [5.873, 5.838, 20.156], [4.533, 7.384, 19.664], [0.61, 0.527, 23.302], [2.25, 9.324, 18.177], [7.329, 0.54, 21.922], [8.621, 5.699, 20.142], [1.238, 6.256, 16.223], [5.861, 0.534, 23.316], [0.32, 8.172, 15.854], [3.201, 5.772, 22.211], [3.717, 9.316, 19.961], [1.754, 9.274, 23.73], [3.596, 4.062, 18.052], [4.564, 5.776, 23.693], [3.352, 5.702, 20.048], [1.756, 5.772, 23.73], [0.889, 9.34, 19.915], [7.009, 5.788, 23.744], [1.759, 2.273, 23.729], [0.652, 5.692, 19.25], [4.614, 4.032, 21.728], [0.612, 7.525, 23.307], [4.61, 0.53, 21.73], [0.611, 4.025, 23.306], [2.327, 2.278, 17.803], [6.433, 9.829, 16.6], [4.567, 2.284, 23.685], [6.566, 4.852, 18.069], [2.066, -0.025, 14.393], [10.115, 7.583, 19.593], [9.161, 2.15, 13.662], [4.765, 0.725, 19.679], [7.482, 4.597, 15.552], [9.88, 4.046, 19.533], [9.856, 0.539, 21.718], [6.218, 7.816, 18.705], [9.861, 7.533, 21.723], [4.614, 7.524, 21.733], [9.814, 9.288, 23.676], [5.86, 4.035, 23.318], [8.447, 5.788, 22.211], [1.466, 3.829, 16.805], [7.332, 7.536, 21.925], [7.01, 2.286, 23.738], [7.006, 9.286, 23.735], [8.797, 9.249, 20.018], [4.911, 4.126, 19.606], [6.576, 0.109, 19.141], [2.083, 0.525, 21.914], [9.815, 5.783, 23.684], [1.179, 0.568, 18.029], [8.445, 2.289, 22.207], [3.2, 9.276, 22.213], [4.275, 10.102, 14.474], [7.694, 9.156, 18.184], [9.748, 7.025, 14.318], [9.858, 4.036, 21.722], [2.087, 7.523, 21.921], [7.331, 4.041, 21.927], [2.083, 4.024, 21.916], [3.453, 2.287, 19.998], [9.817, 2.284, 23.678], [5.862, 7.532, 23.32], [3.199, 2.276, 22.208], [7.24, 6.243, 19.038], [0.531, 8.146, 17.866], [7.866, 0.312, 14.683], [1.19, 1.645, 13.626], [2.971, 5.088, 14.503], [9.5, 1.417, 15.729], [2.764, 1.519, 15.859], [8.689, 2.262, 20.018], [7.849, 1.113, 12.858], [7.477, 1.658, 18.781], [8.694, 8.802, 16.275], [8.576, 7.277, 18.327], [0.732, 2.573, 19.306], [1.428, 4.756, 15.226], [5.348, 8.656, 12.918], [9.031, 4.135, 17.769], [4.9, 1.039, 15.83], [3.21, 7.388, 18.112], [8.88, 0.516, 18.094], [7.497, 6.037, 13.822]]}, "run_times": ["melt and quench of 2 cells with the learned potential PET-MAD, 64 runs (164 atoms): 3,528 to 5,524 s each on 4 vCPUs (AMD EPYC).", "r²SCAN relaxation, 128 runs (164 atoms): 132 to 892 s each on 16 vCPUs (AMD EPYC, Intel Xeon).", "HSE06 single point, 4 runs (164 atoms): 434 to 742 s each on 16 vCPUs (AMD EPYC, Intel Xeon)."]}